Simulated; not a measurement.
{"fragment": "Ni(NO)", "formula": "NiNO", "face": "Ni(111)", "about": "Part of a network of reactions for the thermal atomic layer deposition of Ni on itself. The slab was cut from the crystal at rev-vdW-DF2's lattice (a = 3.497 Å), and is 6.1 Å thick, with its lowest 50% of atoms held. It's a magnet in rev-vdW-DF2, with up to 0.7 μB on an atom, and the learned potentials that proposed its structures take no spin. In rev-vdW-DF2's tests of this slab with Cl, CO and an adatom, a finer k-mesh than the energies' moved an energy of adsorption by up to 0.01 eV (0.8%), a wider cell (where the site was the same) by 0.007 eV (0.4%), and more held layers by 0.01 eV (0.6%), where the percentages are of those energies' mean size. r²SCAN+rVV10 makes the clean slab a stronger magnet than rev-vdW-DF2 does (0.81 μB an atom against 0.65), and can stand apart on it: counted from CH₄ and H₂, it puts a C atom 0.48 eV higher, against at most 0.13 on the pure metals without spin.", "method": "Plane-wave PAW DFT. rev-vdW-DF2 made the structures and vibrations, from starts that learned potentials proposed, and r²SCAN+rVV10, optB88-vdW and RPBE are single points on those structures. optB88-vdW is close kin to rev-vdW-DF2, so their agreement shows little, and RPBE has no dispersion, so it binds large fragments too weakly. A star marks what is adsorbed. Each fragment is alone in its cell on a clean face, where a film that grows is crowded and rough. Energies are electronic, with no zero-point energy unless they say so. The slab is Ni64, with its lowest 32 atoms held, in a cell of 0.85 nm² by 22.5 Å, with a dipole correction. Its k-mesh is 2×2 shifted for structures and 3×3 shifted for energies, which are extrapolated from a Gaussian smearing of 0.2 eV. Each energy had a search for lower electronic states. rev-vdW-DF2's also tested for a magnet, and the other methods have spin only where it found one. Free molecules and solids were relaxed in rev-vdW-DF2 too, in cells and meshes of their own, and each method has one cutoff for them and the slab. Atoms count as bonded within 1.22 times the sum of their covalent radii plus 0.1 Å, and hollows of different stacking aren't told apart. Wavenumbers are with the slab held still, so by the reduced mass the stretch of a bond to one of its atoms is too low, by up to about half where that atom is much the lighter.", "search": "The learned potential PET-MAD relaxed 112 starts, which were made by docking it at random sites. It then tried 64 changes to the lowest. Another learned potential relaxed 144 more starts. DFT relaxed 5 of the proposed structures.", "known_errors": ["Against 9 binding energies of H, O and small molecules on Ru, Rh and Ir, derived from measurements, the mean absolute error was 0.33 eV (29% of the mean size) in rev-vdW-DF2, 0.49 (43%) in r²SCAN+rVV10, 0.33 (29%) in optB88-vdW and 0.29 (25%) in RPBE. In rev-vdW-DF2, all of them were too strong. RPBE's error is mostly that of NH₃ and two alkanes, which it binds too weakly or not at all. In rev-vdW-DF2, 7 differences between them of over 0.2 eV (0.61 on average) were 25% off, and 100% had the right sign. So rev-vdW-DF2 missed our pass mark (0.2 eV and 25%, with differences under 50% off and 85% right in sign). Trends between faces are barely tested. No measured case had a halogen, a precursor or a large ligand, or was on Mo or a compound.", "In all 26 whole reactions that were checked against tabulated enthalpies (of metal halides, carbonyls and RuO₄), all four methods put the way from the gaseous precursor to the film too far uphill, by a mean 1.6 to 1.9 eV a molecule (47% to 57% of the mean size). Their spread doesn't show this error, and how it's shared among the steps is unknown.", "A random 75 early fragments were searched again, about three times as hard and from another seed. In rev-vdW-DF2 that found a state over 0.1 eV lower (3% of a mean formation energy) in 6 of them, by at most 0.8 eV. The larger ones among them had had about 50 to 65 starts on PET-MAD, where later ones have 112."], "formation_energy_eV": {"reaction": "Ni(solid) + NH3(g) + H2O(g) → Ni(NO)* + 2.5 H2(g)", "rev-vdW-DF2": 2.74, "r²SCAN+rVV10": 3.0, "optB88-vdW": 2.63, "RPBE": 3.37, "range": "0.74 eV, 25% of their mean size (0.37 eV without RPBE)", "signs": "agree"}, "in_rev-vdW-DF2": {"bonded": "Ni to 3 Ni; N to 3 Ni", "bonds_to_the_slab_Å": {"Ni1–Ni(s)": [2.32, 2.34, 2.38], "N2–Ni(s)": [1.84, 1.84, 1.86]}, "own_bonds_Å": {"Ni1–O3": 1.91, "N2–O3": 1.29}, "bader_charge_e": -0.47, "bader_charges_e": {"Ni1": 0.34, "N2": -0.31, "O3": -0.5}, "work_function_eV": {"clean": 5.33, "with_it": 5.14}, "d_band_centre_of_the_bonded_atoms_when_clean_eV": -1.46, "moment_of_the_cell_μB": {"clean": 41.45, "with_it": 40.3}, "largest_move_of_a_slab_atom_Å": 0.18, "wavenumbers_cm-1": "97 124 189 199 329 371 403 474 1105", "poses_and_their_eV_above_it_on_the_structures_mesh": [["Ni to 3 Ni; N to 3 Ni", 0.0], ["Ni to 3 Ni; N to 3 Ni", 0.03], ["Ni to 3 Ni; N to 3 Ni", 0.06], ["Ni to 3 Ni; N to 2 Ni", 0.27], ["Ni to 3 Ni; N to 2 Ni; O to 1 Ni", 0.31]], "structure_Å": "Ni1 0.00 0.00 1.84; N2 1.23 2.05 1.22; O3 0.91 1.59 2.39; Ni(s) 0.03 -1.53 0.02; Ni(s) -1.26 0.65 -0.01; Ni(s) 1.30 0.65 0.00; Ni(s) 0.02 2.82 0.07; Ni(s) 2.54 2.82 0.17"}, "notes_on_the_results": {"doubts": ["It has a ligand that touches its Ni only by another atom than the usual N, which is 2.47 Å away."]}, "run_times": ["a search for a fragment's poses with the learned potential PET-MAD (67 atoms): 384 s on 16 vCPUs (AMD EPYC).", "relaxations with a learned potential, and not DFT (67 atoms): 17 s on one shared H100.", "rev-vdW-DF2 relaxation of a slab, 6 runs (64 to 67 atoms): 78 to 597 s each on 16 vCPUs (AMD EPYC, Intel Xeon).", "rev-vdW-DF2 single point on a slab, with a search for lower electronic states, 3 runs (64 to 67 atoms): 145 to 1,114 s each on 16 vCPUs (AMD EPYC, Intel Xeon).", "r²SCAN+rVV10 single point on a slab, with a search for lower electronic states, 2 runs (64 to 67 atoms): 550 to 1,619 s each on 16 vCPUs (Intel Xeon).", "optB88-vdW single point on a slab, with a search for lower electronic states, 2 runs (64 to 67 atoms): 158 to 194 s each on 16 vCPUs (AMD EPYC).", "RPBE single point on a slab, with a search for lower electronic states, 2 runs (64 to 67 atoms): 316 to 511 s each on 16 vCPUs (Intel Xeon).", "rev-vdW-DF2 force constants of an adsorbate by finite differences in the DFT code (67 atoms): 853 s on 16 vCPUs (Intel Xeon)."]}